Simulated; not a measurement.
{"formula": "KLi2AgBr4", "space_group": "I-42m", "property": "band gap", "method": {"name": "HSE06, without phonons or spin–orbit coupling, but for the values that name the coupling", "program": "dft"}, "caution": "The crystal's structure or ground state is in some doubt; see the notes after the results.", "structure": {"cell": {"a": 6.306, "c": 12.249}, "sites": [["K", "2a", 0, 0, 0], ["Li", "4d", 0, 0.5, 0.25], ["Ag", "2b", 0, 0, 0.5], ["Br", "8i", 0.2203, 0.2203, 0.3493]], "relaxed_in": "r²SCAN+rVV10", "starting_structure": "a calculated one from the Alexandria database"}, "values": {"band_gap_eV": 4.45, "gap_type": "direct", "valence_top_at": "Γ", "conduction_bottom_at": "Γ", "least_direct_gap_eV": 4.45, "band_gap_with_spin_orbit_eV": 4.38}, "ground_state": {"method": "r²SCAN+rVV10", "program": "dft", "energy_above_hull_meV_per_atom": 90, "band_gap_eV": 3.56, "magnetic_order": "none"}, "notes_on_the_results": {"notes": ["The gap with spin–orbit coupling is HSE06's, less the 0.07 eV that the coupling takes from the gap in r²SCAN on this structure.", "The remaining notes are on the crystal's structure and ground state.", "Started from a learned potential's guess instead, DFT relaxes the crystal into another form, with space group I-42m and 27.03 Å³ per atom, which is 21 meV per atom lower, and which the energy above the hull doesn't count."], "on_the_method": {"known_error": "In our tests on ten ionic halides to which it gave 4 to 6 eV, HSE06 was 1.1 to 2.6 eV narrower than the measured band gap."}}, "run_times": {"this_property": ["HSE06 single point with band energies (8 atoms, 3×3×3 k-mesh, bands at 4 k-points): 14 s on 16 vCPUs (Intel Xeon).", "r²SCAN single point, 2 runs (8 atoms): 8 s (147 k-points) and 9 s (36 k-points) on 4 vCPUs (Intel Xeon).", "r²SCAN single point with band energies, 2 runs (8 atoms, 36 k-points): 14 s (bands at 14 k-points) and 16 s (bands at 50 k-points) on 4 vCPUs (Intel Xeon).", "r²SCAN+SOC single point with band energies (8 atoms, 36 k-points, with a search for the band edges over many further k-points): 20 s on 16 vCPUs (Intel Xeon).", "Together these used 12 vCPU-minutes.", "Of these, the runs added for a study of the band edges with spin–orbit coupling (methods run: r²SCAN, r²SCAN+SOC) used 8.5 vCPU-minutes.", "A calculation may also rest on runs that weren't added for it."]}}